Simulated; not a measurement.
{"formula": "Cr3Sn2Se6", "space_group": "C2/m", "property": "relaxed structure and formation energy", "method": {"name": "r²SCAN", "program": "dft", "known_error": "On magnetic metals in our tests, it missed measured formation enthalpies by 0.08 eV per atom and volumes by 2% on average. Its competing phases and elements may have used any of our builds. Put on one zero, their energies agreed within 0.13 meV per atom in nine of ten, but about one magnetic run in fifty ended in another state."}, "notes": ["A learned potential took the relaxation's first steps, and DFT finished it. No distortion of lower symmetry was looked for, except any that an order of spins or orbitals brings, so the crystal may be unstable against one.", "The values with spin–orbit coupling rest on a further run, with no atom moved and the spins started along c. All the others leave it out.", "The hull is built from a list of measured and predicted phases of these elements, in the same method. Most of those were relaxed by a learned potential and then loosely by DFT, which in a few left the potential's cell as it was.", "In our tests the cohesive energies of 22 transition metals missed by 0.4 eV per atom on average, and a compound carries its elements' errors in proportion.", "The states at the Fermi level are averaged over about 0.1 eV.", "A label such as Cr1 counts that element's sites, in the structure's order.", "The formation energy is relative to antiferromagnetic bcc Cr, grey Sn and trigonal Se.", "Our list of phases has no other structure of this formula, so none was compared.", "Without a U, r²SCAN can turn an insulating sulfide or selenide with moments into a metal, as r²SCAN did GaV₄S₈ in our tests, though most such metals had no gap in HSE06 either.", "r²SCAN can give a metal moments that are too large, or that the real one lacks, and can choose the wrong order."], "structure": {"cell": {"a": 6.627, "b": 11.487, "c": 7.085, "beta": 108.57}, "sites": [["Cr", "2a", 0, 0, 0], ["Cr", "4g", 0, 0.3316, 0], ["Sn", "4h", 0, 0.1677, 0.5], ["Se", "4i", 0.2632, 0, 0.8005], ["Se", "8j", 0.2359, 0.1693, 0.2101]], "relaxed_in": "r²SCAN", "before_relaxation": {"source": "a calculated one from the Alexandria database", "space_group": "C2/m", "cell": {"a": 6.636, "b": 11.508, "c": 7.137, "beta": 108.46}, "sites": [["Cr", "2a", 0, 0, 0], ["Cr", "4g", 0, 0.3308, 0], ["Sn", "4h", 0, 0.1671, 0.5], ["Se", "4i", 0.2633, 0, 0.8025], ["Se", "8j", 0.2346, 0.1686, 0.2063]]}}, "values": {"formation_energy_eV_per_atom": -0.623, "energy_above_hull_meV_per_atom": 70, "cohesive_energy_eV_per_atom": 3.55, "band_gap_eV": 0.0, "states_at_fermi_level_per_eV_per_atom": 0.32, "unenhanced_sommerfeld_coefficient_mJ_per_K2_per_mol_of_atoms": 0.76, "density_g_per_cm3": 5.63, "volume_Å3_per_atom": 23.24, "magnetic_order": "ferromagnetic", "kind_of_order_is_decided_in_this_method": true, "net_moment_μB_per_formula_unit": 10.04, "formation_energy_with_spin_orbit_eV_per_atom": -0.618, "band_gap_with_spin_orbit_eV": 0.0, "states_at_fermi_level_with_spin_orbit_per_eV_per_atom": 0.32, "dimensions_of_bonding": 3, "is_polar": false, "nearest_neighbours_Å": {"Cr–Se": 2.57, "Sn–Se": 2.91}, "neighbours": {"Cr1": "6 Se (2 at 2.57 and 4 at 2.64 Å) [CrSe₆ octahedron, angles 85 to 95°]", "Cr2": "6 Se (2 at 2.58, 2 at 2.61 and 2 at 2.63 Å) [CrSe₆ octahedron, angles 84 to 95°]", "Sn": "6 Se (2 at 2.91, 2 at 2.95 and 2 at 2.99 Å) [SnSe₆ octahedron, angles 80 to 100°]", "Se1": "3 Cr (1 at 2.57 and 2 at 2.61 Å) and 2 Sn at 2.99 Å", "Se2": "3 Cr (1 at 2.58, 1 at 2.63 and 1 at 2.64 Å) and 2 Sn at 2.91 and 2.95 Å"}, "shortest_distances_of_other_pairs_Å": {"Cr–Cr": 3.81, "Sn–Sn": 3.82}, "lowest_mixture_of_other_formulas": [{"formula": "Cr2Se3", "space_group": "R-3", "share_of_atoms": 0.682, "formation_energy_eV_per_atom": -0.834, "structure_is_from": "the Materials Project"}, {"formula": "SnSe", "space_group": "Pnma", "share_of_atoms": 0.273, "formation_energy_eV_per_atom": -0.455, "structure_is_from": "the Materials Project"}, {"formula": "Sn", "share_of_atoms": 0.045}], "energy_above_that_mixture_meV_per_atom": 70}, "notes_on_the_results": {"notes": ["Through its 6 Se, each Cr shares edges with 6 Cr and 4 Sn, and corners with 4 Sn. Through its 6 Se, Sn shares edges with 6 Cr and 3 Sn, and corners with 6 Cr."]}, "run_times": {"relaxation_and_ground_state": ["The learned potential PET-OMat, first guess at the structure, which DFT may not use (11 atoms): 9 s on 4 vCPUs (Intel Xeon).", "r²SCAN single point (11 atoms, 36 k-points, spin-polarised): 15 s on 4 vCPUs (AMD EPYC).", "r²SCAN single point, 20 runs (spin-polarised): from 9 s (11 atoms, 192 k-points, light settings) to 86 s (44 atoms, 105 k-points) on 16 vCPUs, summing to 9.8 min.", "r²SCAN relaxation, 3 runs (spin-polarised): from 22 s (11 atoms, 180 k-points, 6 steps) to 2.9 min (44 atoms, 105 k-points, 5 steps) on 16 vCPUs, summing to 4.2 min.", "r²SCAN single point with band energies, 2 runs (11 atoms, 384 k-points, spin-polarised): 32 s (bands at 36 k-points) and 57 s (bands at 272 k-points) on 16 vCPUs.", "r²SCAN single point with density of states (11 atoms, 80 k-points, 640-point k-mesh for the density of states, spin-polarised): 21 s on 16 vCPUs (Intel Xeon).", "r²SCAN+SOC single point with density of states (11 atoms, 80 k-points, 640-point k-mesh for the density of states): 77 s on 16 vCPUs (AMD EPYC).", "Together these used 4.6 vCPU-hours."]}}